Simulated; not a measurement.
{"series": "on amorphous SiO₂ with 4.1 OH per nm²: first LaL₃ binds at O–H and loses L as HL; and in this step the grafted group loses L as HL to another O–H", "what_changes": "the ligand L", "about": "These values are gathered from the members' own records, and the series may have further members that aren't given here. A pair of members is compared in the methods that have both. The methods disagree on it if two put it in opposite orders, each by more than any stated margin, and it's otherwise too close to tell if one is within that margin. Signs are counted likewise. A percentage is null where the mean size is within the margin. Agreement between methods doesn't show that they're right.", "quantities": [{"quantity": "the barrier from the lowest earlier minimum on the surface to the saddle, in eV", "methods_and_checks": [{"for": ["Cp"], "about": "Plane-wave PAW DFT on slabs in VASP 6.6.1, with no zero-point terms. A learned potential proposed the structures, r²SCAN+rVV10 converged them, and any other method is a single point on those. This sort of step missed our check against measurements. Against 4 measured apparent activation energies, of silanes with silica's OH and of water with Al–CH₃, with zero-point terms added, r²SCAN+rVV10 was off by 0.27 eV on average (31% of their mean size), and too low in 2. On the same structures the error was 0.26 eV (30%) in HSE06-D3(BJ), 0.28 eV (33%) in rev-vdW-DF2, 0.48 eV (56%) in RPBE. Of 5 differences over 0.3 eV between those cases, r²SCAN+rVV10 had the right sign in 3, and was off by 0.45 eV (55%) on average. One reference was measured in supercritical CO₂, and one is our slope through two measured rates. No barrier of a metal precursor, or on a nitride, was checked. As a rough test of energies, one molecule's ligand exchanges in r²SCAN+rVV10 released this share of a whole cycle's measured heat, which includes the film's condensation: 72% for Al₂O₃. These checks, and any counts of repeated searches, are from calculations in our DFT code, another code. On our DFT code's structures for 81 cases, VASP's barriers and energies differed from that code's by a mean 0.016 eV in r²SCAN+rVV10 (1.4% of their mean size), by 0.009 eV or less in HSE06-D3(BJ) and RPBE (under 1%), and by 0.031 eV in rev-vdW-DF2 (3%). In the 38 quickest of 64 cases that were repeated whole, r²SCAN+rVV10's values differed by a median 0.013 eV (1%). But three of those searches ended with another path or site, and had values up to fourfold, or 1.5 eV, apart. RPBE has no dispersion term, so can put a state that dispersion binds, as it does a large adsorbed molecule, far too high. The methods' agreement is therefore also counted without it."}, {"for": ["iPrCp"], "about": "Plane-wave PAW DFT on slabs in VASP 6.6.1, with no zero-point terms. A learned potential proposed the structures, r²SCAN+rVV10 converged them, and any other method is a single point on those. This sort of step missed our check against measurements. Against 4 measured apparent activation energies, of silanes with silica's OH and of water with Al–CH₃, with zero-point terms added, r²SCAN+rVV10 was off by 0.27 eV on average (31% of their mean size), and too low in 2. On the same structures the error was 0.26 eV (30%) in HSE06-D3(BJ), 0.28 eV (33%) in rev-vdW-DF2, 0.48 eV (56%) in RPBE. Of 5 differences over 0.3 eV between those cases, r²SCAN+rVV10 had the right sign in 3, and was off by 0.45 eV (55%) on average. One reference was measured in supercritical CO₂, and one is our slope through two measured rates. No barrier of a metal precursor, or on a nitride, was checked. As a rough test of energies, one molecule's ligand exchanges in r²SCAN+rVV10 released this share of a whole cycle's measured heat, which includes the film's condensation: 72% for Al₂O₃. These checks, and any counts of repeated searches, are from calculations in our DFT code, another code. On our DFT code's structures for 81 cases, VASP's barriers and energies differed from that code's by a mean 0.016 eV in r²SCAN+rVV10 (1.4% of their mean size), by 0.009 eV or less in HSE06-D3(BJ) and RPBE (under 1%), and by 0.031 eV in rev-vdW-DF2 (3%). In the 38 quickest of 64 cases that were repeated whole, r²SCAN+rVV10's values differed by a median 0.013 eV (1%). But three of those searches ended with another path or site, and had values up to fourfold, or 1.5 eV, apart. RPBE has no dispersion term, so can put a state that dispersion binds, as it does a large adsorbed molecule, far too high. The methods' agreement is therefore also counted without it. A value “on a cluster” is a hybrid's on the slab, corrected to the named method on a cluster that is cut from it, and so isn't independent of that hybrid's."}], "members": [{"member": "Cp", "note": "Its own record lists a doubt. Its first exchange was kept to paired silanols, and so may be at another site than that exchange's own record has. Its path starts with a bond already parted, so its barrier may be only a later part's. It lies at whichever site of one amorphous patch its own search chose, so a difference from another member can be that of their sites.", "r²SCAN+rVV10": 0.8, "HSE06-D3(BJ)": 0.89, "rev-vdW-DF2": 0.77, "RPBE": 0.73}, {"member": "iPrCp", "note": "Its own record lists a doubt. Its step draws two distant sites together, and its energies may be far lower at a closer pair. Its first exchange was kept to paired silanols, and so may be at another site than that exchange's own record has. It lies at whichever site of one amorphous patch its own search chose, so a difference from another member can be that of their sites.", "r²SCAN+rVV10": 0.65, "HSE06-D3(BJ)": 0.76, "rev-vdW-DF2": 0.56, "RPBE": 0.62, "ωB97M-V on a cluster": 0.96}], "agreement": {"margin": 0.03, "all methods but RPBE and ωB97M-V on a cluster": {"on_each_member's_sign": {"agree": 2, "disagree": 0}, "on_each_pair's_order": {"agree": 1, "disagree": 0}}, "all methods": {"on_each_member's_sign": {"agree": 2, "disagree": 0}, "on_each_pair's_order": {"agree": 1, "disagree": 0}}, "HSE06-D3(BJ) against r²SCAN+rVV10": {"on_each_member's_sign": {"agree": 2, "disagree": 0}, "on_each_pair's_order": {"agree": 1, "disagree": 0}, "mean_difference": 0.1, "mean_absolute_difference_as_percent_of_the_mean_size": 13.8, "mean_absolute_difference_in_changes_between_members_as_percent_of_their_mean_size": 13.3}, "rev-vdW-DF2 against r²SCAN+rVV10": {"on_each_member's_sign": {"agree": 2, "disagree": 0}, "on_each_pair's_order": {"agree": 1, "disagree": 0}, "mean_difference": -0.06, "mean_absolute_difference_as_percent_of_the_mean_size": 8.3, "mean_absolute_difference_in_changes_between_members_as_percent_of_their_mean_size": 40.0}, "RPBE against r²SCAN+rVV10": {"on_each_member's_sign": {"agree": 2, "disagree": 0}, "on_each_pair's_order": {"agree": 1, "disagree": 0}, "mean_difference": -0.05, "mean_absolute_difference_as_percent_of_the_mean_size": 6.9, "mean_absolute_difference_in_changes_between_members_as_percent_of_their_mean_size": 26.7}}}, {"quantity": "the largest rise on the whole way from the reactants to the products, any desorption included, in eV", "methods_and_checks": [{"for": ["Cp"], "about": "Plane-wave PAW DFT on slabs in VASP 6.6.1, with no zero-point terms. A learned potential proposed the structures, r²SCAN+rVV10 converged them, and any other method is a single point on those. This sort of step missed our check against measurements. Against 4 measured apparent activation energies, of silanes with silica's OH and of water with Al–CH₃, with zero-point terms added, r²SCAN+rVV10 was off by 0.27 eV on average (31% of their mean size), and too low in 2. On the same structures the error was 0.26 eV (30%) in HSE06-D3(BJ), 0.28 eV (33%) in rev-vdW-DF2, 0.48 eV (56%) in RPBE. Of 5 differences over 0.3 eV between those cases, r²SCAN+rVV10 had the right sign in 3, and was off by 0.45 eV (55%) on average. One reference was measured in supercritical CO₂, and one is our slope through two measured rates. No barrier of a metal precursor, or on a nitride, was checked. As a rough test of energies, one molecule's ligand exchanges in r²SCAN+rVV10 released this share of a whole cycle's measured heat, which includes the film's condensation: 72% for Al₂O₃. These checks, and any counts of repeated searches, are from calculations in our DFT code, another code. On our DFT code's structures for 81 cases, VASP's barriers and energies differed from that code's by a mean 0.016 eV in r²SCAN+rVV10 (1.4% of their mean size), by 0.009 eV or less in HSE06-D3(BJ) and RPBE (under 1%), and by 0.031 eV in rev-vdW-DF2 (3%). In the 38 quickest of 64 cases that were repeated whole, r²SCAN+rVV10's values differed by a median 0.013 eV (1%). But three of those searches ended with another path or site, and had values up to fourfold, or 1.5 eV, apart. RPBE has no dispersion term, so can put a state that dispersion binds, as it does a large adsorbed molecule, far too high. The methods' agreement is therefore also counted without it."}, {"for": ["iPrCp"], "about": "Plane-wave PAW DFT on slabs in VASP 6.6.1, with no zero-point terms. A learned potential proposed the structures, r²SCAN+rVV10 converged them, and any other method is a single point on those. This sort of step missed our check against measurements. Against 4 measured apparent activation energies, of silanes with silica's OH and of water with Al–CH₃, with zero-point terms added, r²SCAN+rVV10 was off by 0.27 eV on average (31% of their mean size), and too low in 2. On the same structures the error was 0.26 eV (30%) in HSE06-D3(BJ), 0.28 eV (33%) in rev-vdW-DF2, 0.48 eV (56%) in RPBE. Of 5 differences over 0.3 eV between those cases, r²SCAN+rVV10 had the right sign in 3, and was off by 0.45 eV (55%) on average. One reference was measured in supercritical CO₂, and one is our slope through two measured rates. No barrier of a metal precursor, or on a nitride, was checked. As a rough test of energies, one molecule's ligand exchanges in r²SCAN+rVV10 released this share of a whole cycle's measured heat, which includes the film's condensation: 72% for Al₂O₃. These checks, and any counts of repeated searches, are from calculations in our DFT code, another code. On our DFT code's structures for 81 cases, VASP's barriers and energies differed from that code's by a mean 0.016 eV in r²SCAN+rVV10 (1.4% of their mean size), by 0.009 eV or less in HSE06-D3(BJ) and RPBE (under 1%), and by 0.031 eV in rev-vdW-DF2 (3%). In the 38 quickest of 64 cases that were repeated whole, r²SCAN+rVV10's values differed by a median 0.013 eV (1%). But three of those searches ended with another path or site, and had values up to fourfold, or 1.5 eV, apart. RPBE has no dispersion term, so can put a state that dispersion binds, as it does a large adsorbed molecule, far too high. The methods' agreement is therefore also counted without it. A value “on a cluster” is a hybrid's on the slab, corrected to the named method on a cluster that is cut from it, and so isn't independent of that hybrid's."}], "members": [{"member": "Cp", "note": "Its own record lists a doubt. Its first exchange was kept to paired silanols, and so may be at another site than that exchange's own record has. Its path starts with a bond already parted, so its barrier may be only a later part's. It lies at whichever site of one amorphous patch its own search chose, so a difference from another member can be that of their sites.", "r²SCAN+rVV10": 0.85, "HSE06-D3(BJ)": 0.89, "rev-vdW-DF2": 0.78, "RPBE": 0.73}, {"member": "iPrCp", "note": "Its own record lists a doubt. Its step draws two distant sites together, and its energies may be far lower at a closer pair. Its first exchange was kept to paired silanols, and so may be at another site than that exchange's own record has. It lies at whichever site of one amorphous patch its own search chose, so a difference from another member can be that of their sites.", "r²SCAN+rVV10": 1.49, "HSE06-D3(BJ)": 1.52, "rev-vdW-DF2": 1.33, "RPBE": 0.62, "ωB97M-V on a cluster": 1.64}], "agreement": {"margin": 0.03, "all methods but RPBE and ωB97M-V on a cluster": {"on_each_member's_sign": {"agree": 2, "disagree": 0}, "on_each_pair's_order": {"agree": 1, "disagree": 0}}, "all methods": {"on_each_member's_sign": {"agree": 2, "disagree": 0}, "on_each_pair's_order": {"agree": 0, "disagree": 1}}, "HSE06-D3(BJ) against r²SCAN+rVV10": {"on_each_member's_sign": {"agree": 2, "disagree": 0}, "on_each_pair's_order": {"agree": 1, "disagree": 0}, "mean_difference": 0.035, "mean_absolute_difference_as_percent_of_the_mean_size": 3.0, "mean_absolute_difference_in_changes_between_members_as_percent_of_their_mean_size": 1.6}, "rev-vdW-DF2 against r²SCAN+rVV10": {"on_each_member's_sign": {"agree": 2, "disagree": 0}, "on_each_pair's_order": {"agree": 1, "disagree": 0}, "mean_difference": -0.115, "mean_absolute_difference_as_percent_of_the_mean_size": 9.8, "mean_absolute_difference_in_changes_between_members_as_percent_of_their_mean_size": 14.1}, "RPBE against r²SCAN+rVV10": {"on_each_member's_sign": {"agree": 2, "disagree": 0}, "on_each_pair's_order": {"agree": 0, "disagree": 1}, "mean_difference": -0.495, "mean_absolute_difference_as_percent_of_the_mean_size": 42.3, "mean_absolute_difference_in_changes_between_members_as_percent_of_their_mean_size": 117.2}}}, {"quantity": "the reaction energy, in eV", "methods_and_checks": [{"for": ["Cp"], "about": "Plane-wave PAW DFT on slabs in VASP 6.6.1, with no zero-point terms. A learned potential proposed the structures, r²SCAN+rVV10 converged them, and any other method is a single point on those. This sort of step missed our check against measurements. Against 4 measured apparent activation energies, of silanes with silica's OH and of water with Al–CH₃, with zero-point terms added, r²SCAN+rVV10 was off by 0.27 eV on average (31% of their mean size), and too low in 2. On the same structures the error was 0.26 eV (30%) in HSE06-D3(BJ), 0.28 eV (33%) in rev-vdW-DF2, 0.48 eV (56%) in RPBE. Of 5 differences over 0.3 eV between those cases, r²SCAN+rVV10 had the right sign in 3, and was off by 0.45 eV (55%) on average. One reference was measured in supercritical CO₂, and one is our slope through two measured rates. No barrier of a metal precursor, or on a nitride, was checked. As a rough test of energies, one molecule's ligand exchanges in r²SCAN+rVV10 released this share of a whole cycle's measured heat, which includes the film's condensation: 72% for Al₂O₃. These checks, and any counts of repeated searches, are from calculations in our DFT code, another code. On our DFT code's structures for 81 cases, VASP's barriers and energies differed from that code's by a mean 0.016 eV in r²SCAN+rVV10 (1.4% of their mean size), by 0.009 eV or less in HSE06-D3(BJ) and RPBE (under 1%), and by 0.031 eV in rev-vdW-DF2 (3%). In the 38 quickest of 64 cases that were repeated whole, r²SCAN+rVV10's values differed by a median 0.013 eV (1%). But three of those searches ended with another path or site, and had values up to fourfold, or 1.5 eV, apart. RPBE has no dispersion term, so can put a state that dispersion binds, as it does a large adsorbed molecule, far too high. The methods' agreement is therefore also counted without it."}, {"for": ["iPrCp"], "about": "Plane-wave PAW DFT on slabs in VASP 6.6.1, with no zero-point terms. A learned potential proposed the structures, r²SCAN+rVV10 converged them, and any other method is a single point on those. This sort of step missed our check against measurements. Against 4 measured apparent activation energies, of silanes with silica's OH and of water with Al–CH₃, with zero-point terms added, r²SCAN+rVV10 was off by 0.27 eV on average (31% of their mean size), and too low in 2. On the same structures the error was 0.26 eV (30%) in HSE06-D3(BJ), 0.28 eV (33%) in rev-vdW-DF2, 0.48 eV (56%) in RPBE. Of 5 differences over 0.3 eV between those cases, r²SCAN+rVV10 had the right sign in 3, and was off by 0.45 eV (55%) on average. One reference was measured in supercritical CO₂, and one is our slope through two measured rates. No barrier of a metal precursor, or on a nitride, was checked. As a rough test of energies, one molecule's ligand exchanges in r²SCAN+rVV10 released this share of a whole cycle's measured heat, which includes the film's condensation: 72% for Al₂O₃. These checks, and any counts of repeated searches, are from calculations in our DFT code, another code. On our DFT code's structures for 81 cases, VASP's barriers and energies differed from that code's by a mean 0.016 eV in r²SCAN+rVV10 (1.4% of their mean size), by 0.009 eV or less in HSE06-D3(BJ) and RPBE (under 1%), and by 0.031 eV in rev-vdW-DF2 (3%). In the 38 quickest of 64 cases that were repeated whole, r²SCAN+rVV10's values differed by a median 0.013 eV (1%). But three of those searches ended with another path or site, and had values up to fourfold, or 1.5 eV, apart. RPBE has no dispersion term, so can put a state that dispersion binds, as it does a large adsorbed molecule, far too high. The methods' agreement is therefore also counted without it. A value “on a cluster” is a hybrid's on the slab, corrected to the named method on a cluster that is cut from it, and so isn't independent of that hybrid's."}], "members": [{"member": "Cp", "note": "Its own record lists a doubt. Its first exchange was kept to paired silanols, and so may be at another site than that exchange's own record has. Its path starts with a bond already parted, so its barrier may be only a later part's. It lies at whichever site of one amorphous patch its own search chose, so a difference from another member can be that of their sites.", "r²SCAN+rVV10": 0.84, "HSE06-D3(BJ)": 0.89, "rev-vdW-DF2": 0.73, "RPBE": -0.23}, {"member": "iPrCp", "note": "Its own record lists a doubt. Its step draws two distant sites together, and its energies may be far lower at a closer pair. Its first exchange was kept to paired silanols, and so may be at another site than that exchange's own record has. It lies at whichever site of one amorphous patch its own search chose, so a difference from another member can be that of their sites.", "r²SCAN+rVV10": 1.34, "HSE06-D3(BJ)": 1.34, "rev-vdW-DF2": 1.16, "RPBE": -0.14}], "agreement": {"margin": 0.03, "all methods but RPBE": {"on_each_member's_sign": {"agree": 2, "disagree": 0}, "on_each_pair's_order": {"agree": 1, "disagree": 0}}, "all methods": {"on_each_member's_sign": {"agree": 0, "disagree": 2}, "on_each_pair's_order": {"agree": 1, "disagree": 0}}, "HSE06-D3(BJ) against r²SCAN+rVV10": {"on_each_member's_sign": {"agree": 2, "disagree": 0}, "on_each_pair's_order": {"agree": 1, "disagree": 0}, "mean_difference": 0.025, "mean_absolute_difference_as_percent_of_the_mean_size": 2.3, "mean_absolute_difference_in_changes_between_members_as_percent_of_their_mean_size": 10.0}, "rev-vdW-DF2 against r²SCAN+rVV10": {"on_each_member's_sign": {"agree": 2, "disagree": 0}, "on_each_pair's_order": {"agree": 1, "disagree": 0}, "mean_difference": -0.145, "mean_absolute_difference_as_percent_of_the_mean_size": 13.3, "mean_absolute_difference_in_changes_between_members_as_percent_of_their_mean_size": 14.0}, "RPBE against r²SCAN+rVV10": {"on_each_member's_sign": {"agree": 0, "disagree": 2}, "on_each_pair's_order": {"agree": 1, "disagree": 0}, "mean_difference": -1.27, "mean_absolute_difference_as_percent_of_the_mean_size": 117.0, "mean_absolute_difference_in_changes_between_members_as_percent_of_their_mean_size": 82.0}}}]}